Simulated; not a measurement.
{"formula": "RbPu3O9", "space_group": "P-1", "property": "relaxed structure and formation energy", "method": {"name": "r²SCAN+U (U = 1 eV on Pu)", "program": "dft", "known_error": "On 18 oxides and halides of Np and Pu in our tests, each left out of the fit of its elements' energies, it missed measured formation enthalpies by 0.04 eV per atom on average, but, partly against estimated enthalpies, it put some halides 0.05 to 0.27 too low."}, "notes": ["A learned potential took the relaxation's first steps, and DFT finished it. No distortion of lower symmetry was looked for, except any that an order of spins or orbitals brings, so the crystal may be unstable against one.", "The values with spin–orbit coupling rest on a further run, with no atom moved and the spins started along c. All the others leave it out.", "The hull is built from a list of measured and predicted phases of these elements, in the same method. Most of those were relaxed by a learned potential and then loosely by DFT, which in a few left the potential's cell as it was.", "The energies of the metals with a U, and of O₂, F₂ and Cl₂, each have a shift that is fitted to measured formation enthalpies.", "The density takes Pu's mass number as 244.", "The states at the Fermi level are averaged over about 0.1 eV.", "A label such as Pu1 counts that element's sites, in the structure's order.", "The formation energy is relative to bcc Rb, Pu's fitted energy and O₂'s fitted energy.", "Our list of phases has no other structure of this formula, so none was compared.", "The moments on plutonium are the spins alone, without the orbital moment, which opposes the spin and is usually as large or larger. The real moments on plutonium, and their order, may be quite different, or they may vanish.", "Plutonium has no stable isotope, so this crystal is radioactive.", "The formation energy isn't corrected for spin–orbit coupling.", "r²SCAN+U can choose the wrong magnetic order, or give one to a crystal that really has none.", "With a U, an order of the f orbitals can distort a crystal far more than it really does."], "caution": "Some of these results are doubtful; see the notes after them.", "values": {"formation_energy_eV_per_atom": -2.592, "energy_above_hull_meV_per_atom": 164, "band_gap_eV": 0.0, "states_at_fermi_level_per_eV_per_atom": 0.06, "unenhanced_sommerfeld_coefficient_mJ_per_K2_per_mol_of_atoms": 0.15, "density_g_per_cm3": 6.89, "volume_Å3_per_atom": 17.82, "magnetic_order": "ferromagnetic", "kind_of_order_is_decided_in_this_method": false, "net_moment_μB_per_formula_unit": 7.0, "band_gap_with_spin_orbit_eV": 0.0, "states_at_fermi_level_with_spin_orbit_per_eV_per_atom": 0.07, "dimensions_of_bonding": 3, "is_polar": false, "nearest_neighbours_Å": {"Pu–O": 1.86, "Rb–O": 3.48}, "neighbours": {"Rb": "12 O at 3.48 to 3.58 Å [6 more O at 3.99 to 4.02 Å]", "Pu1": "6 O (2 at 1.86, 2 at 2.08 and 2 at 2.26 Å) [PuO₆ octahedron, uneven bonds, angles 85 to 95°]", "Pu2": "6 O (2 at 1.90, 2 at 2.08 and 2 at 2.35 Å) [PuO₆ octahedron, uneven bonds, angles 84 to 96°]", "Pu3": "6 O (2 at 1.93, 2 at 2.08 and 2 at 2.31 Å) [PuO₆ octahedron, uneven bonds, angles 84 to 96°]", "O1, O2 and O3": "2 Pu at 2.08 Å (180° apart)", "O4, O5 and O6": "2 Pu (1 at 1.86 to 1.93 and 1 at 2.26 to 2.35 Å) (142 to 146° apart) and 2 Rb at 3.48 to 3.58 Å"}, "shortest_distances_of_other_pairs_Å": {"Pu–Pu": 3.99}, "lowest_mixture_of_other_formulas": [{"formula": "PuO2", "space_group": "Fm-3m", "share_of_atoms": 0.462, "formation_energy_eV_per_atom": -3.613, "structure_is_from": "the Materials Project"}, {"formula": "Rb2Pu2O7", "space_group": "P-1", "share_of_atoms": 0.423, "formation_energy_eV_per_atom": -2.572, "structure_is_by_analogy": true}, {"formula": "O2", "share_of_atoms": 0.115}], "energy_above_that_mixture_meV_per_atom": 164}, "structure": {"cell": {"a": 4.165, "b": 7.985, "c": 8.022, "alpha": 60.27, "beta": 89.28, "gamma": 89.45}, "sites": [["Rb", "1a", 0, 0, 0], ["Pu", "1e", 0.5, 0.5, 0], ["Pu", "1f", 0.5, 0, 0.5], ["Pu", "1h", 0.5, 0.5, 0.5], ["O", "1b", 0, 0, 0.5], ["O", "1c", 0, 0.5, 0], ["O", "1g", 0, 0.5, 0.5], ["O", "2i", 0.4874, 0.7637, 0.8263], ["O", "2i", 0.4954, 0.8252, 0.4034], ["O", "2i", 0.4968, 0.5875, 0.2287]], "relaxed_in": "r²SCAN+U (U = 1 eV on Pu)", "before_relaxation": {"source": "a calculated one from the Alexandria database", "space_group": "P6/mmm", "cell": {"a": 7.971, "c": 4.138}, "sites": [["Rb", "1a", 0, 0, 0], ["Pu", "3g", 0.5, 0, 0.5], ["O", "3f", 0.5, 0, 0], ["O", "6m", 0.2055, 0.411, 0.5]]}}, "notes_on_the_results": {"notes": ["The crystal's relaxation began in space group P6/mmm with 13 atoms in the primitive cell, and didn't keep that symmetry.", "Through its 6 O, each Pu shares corners with 6 Pu (Pu–O–Pu 142 to 180°). That count leaves out Rb.", "The magnetic order is undecided, since the lowest states are too close to rank with confidence.", "Occupations of the f shells' natural orbitals, out of 1 for each spin, with U = 1 eV on Pu: Pu1, majority 0.98 × 2, 0.59, 0.38, 0.27, 0.20, 0.16 and minority 0.45, 0.26, 0.20, 0.14 × 2, 0.08, 0.00; Pu2, majority 0.99, 0.97, 0.75, 0.57, 0.30, 0.22, 0.13 and minority 0.36, 0.22, 0.15, 0.10, 0.08, 0.06, 0.00; Pu3, majority 0.99, 0.97, 0.76, 0.55, 0.28, 0.22, 0.14 and minority 0.33, 0.22, 0.15, 0.11, 0.08, 0.06, 0.00. These 5f orbitals are found without spin–orbit coupling, which would mix them, so the real states are combinations of them.", "The electrons with a U may settle in several states, and this is the lowest that a search found in this cell. The orbitals with a U have less symmetry than the starting structure, and the atoms were free to follow.", "The crystal comes out as a metal with its U, which suits insulators: a U favours moments, and an order of charges or orbitals that would open a gap can be missed."]}, "run_times": {"relaxation_and_ground_state": ["The learned potential PET-OMat, first guess at the structure, which DFT may not use (13 atoms): 10 s on 4 vCPUs (AMD EPYC).", "r²SCAN+U single point, 7 runs (13 atoms, spin-polarised): from 47 s to 4.8 min (both of those: 54 k-points) on 4 vCPUs (Intel Xeon), summing to 16 min.", "r²SCAN+U single point, 26 runs: from 13 s (13 atoms, 112 k-points, light settings) to 8.5 min (26 atoms, 64 k-points, spin-polarised, light settings) on 16 vCPUs, summing to 70 min.", "r²SCAN+U search for the lowest filling of the orbitals, 3 runs (13 atoms, spin-polarised, light settings): from 58 s (12 k-points) to 7.1 min (16 k-points) on 4 vCPUs (Intel Xeon), summing to 12 min.", "r²SCAN+U relaxation, with its SCF unconverged, 2 runs (spin-polarised): 3.7 min (13 atoms, 225 k-points) and 5.5 min (26 atoms, 120 k-points) on 16 vCPUs (Intel Xeon).", "r²SCAN+U relaxation, 5 runs (spin-polarised): from 7.1 min (26 atoms, 120 k-points, 2 steps) to 71 min (13 atoms, 225 k-points, 15 steps) on 16 vCPUs (Intel Xeon), summing to 2.5 h.", "r²SCAN+U relaxation (26 atoms, 120 k-points, spin-polarised, 12 steps): 58 min on 32 vCPUs (Intel Xeon).", "r²SCAN+U single point, with its SCF unconverged (13 atoms, 48 k-points, spin-polarised): 7.8 min on 4 vCPUs (Intel Xeon).", "r²SCAN+U single point with band energies, 2 runs (13 atoms, 420 k-points, spin-polarised): 4.4 min (bands at 482 k-points) and 4.7 min (bands at 14 k-points) on 16 vCPUs (Intel Xeon).", "r²SCAN+U single point with density of states (13 atoms, 96 k-points, 768-point k-mesh for the density of states, spin-polarised): 4.5 min on 16 vCPUs (Intel Xeon).", "r²SCAN+U+SOC single point with density of states (13 atoms, 96 k-points, 768-point k-mesh for the density of states): 14 min on 16 vCPUs (Intel Xeon).", "Together these used 101 vCPU-hours."]}}